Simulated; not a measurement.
{"formula": "BeSnP2", "space_group": "I-42d", "property": "Bader charges", "method": {"name": "r²SCAN, with Bader's analysis of the density", "program": "our DFT code", "known_error": "In our tests on over 100 crystals, our DFT code's and VASP's mean charges of an element differed by 0.01 e in the median, and by about 0.3 e at most, in perchlorates, where our DFT code's match a calculation with all the electrons."}, "notes": ["A Bader charge is not an oxidation state: in a salt it's usually smaller, and in an alloy it also counts how the atoms share the space.", "Our own script averages the atoms' charges, and gives any maximum of the density on a bond between two like atoms of a non-metal or metalloid to those atoms.", "The values leave out spin–orbit coupling.", "The remaining notes are on the crystal's structure and ground state.", "The gap in r²SCAN is typically 20 to 30% too narrow, by our tests."], "structure": {"cell": {"a": 5.407, "c": 10.874}, "sites": [["Be", "4a", 0, 0, 0], ["Sn", "4b", 0, 0, 0.5], ["P", "8d", 0.1987, 0.25, 0.125]], "relaxed_in": "r²SCAN", "starting_structure": "a calculated one from the Materials Project"}, "values": {"mean_charges_e": {"Be": 1.6, "Sn": 1.01, "P": -1.31}, "mean_basin_volumes_Å3": {"Be": 2.4, "Sn": 21.2, "P": 28.0}}, "ground_state": {"method": "r²SCAN", "program": "our DFT code", "energy_above_hull_meV_per_atom": 5, "magnetic_order": "none"}, "run_times": {"this_property": ["Our DFT code, r²SCAN single point with Bader charges (8 atoms, 245 k-points): 6 s on 4 vCPUs (AMD EPYC)."]}}